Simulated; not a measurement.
{"formula": "TiMo3N4", "space_group": "Pm-3m", "property": "magnetic moments under pressure", "method": {"name": "r²SCAN, from cells of slightly less and more volume with the shape and atoms relaxed, at 0 K", "program": "dft", "known_error": "In our tests of r²SCAN on three strongly magnetic metals, the net moment's fall with pressure was within 12% of the measured one in two of them, but three times too small in YFe₂, and in 29 crystals whose d ln m/d ln V was 1 or more, another meta-GGA found no magnetic order in half, and typically differed by a factor of two in the rest."}, "caution": "Some of these results are doubtful; see the notes after them.", "values": {"log_moment_slope_with_log_volume": 5.26, "hydrostatic_bulk_modulus_GPa": 286}, "structure": {"cell": {"a": 4.32}, "sites": [["Ti", "1a", 0, 0, 0], ["Mo", "3c", 0, 0.5, 0.5], ["N", "1b", 0.5, 0.5, 0.5], ["N", "3d", 0.5, 0, 0]], "relaxed_in": "r²SCAN", "starting_structure": "an ordered model of a disordered alloy, made by putting other elements into a structure from the Materials Project or the Crystallography Open Database and relaxing it with the learned potential PET-OMat"}, "ground_state": {"method": "r²SCAN", "program": "dft", "energy_above_hull_meV_per_atom": 311, "magnetic_order": "ferrimagnetic"}, "notes_on_the_results": {"notes": ["With 2% less and more volume (steps of 0.02 in ln V), and the shape and atoms relaxed, in the same magnetic order, the pressure changes by +5.95 and −5.48 GPa, which is a bulk modulus of 286 GPa.", "The integral of the spin density's size, which is 0.43 μB per atom, changes by −10.96% when squeezed and by +10.06% when stretched, so d ln m/d ln V is 5.26. The net moment changes by −0.168 and +0.164 μB per formula unit.", "Its elastic constants didn't settle whether the structure is mechanically stable, and these results are for it with its symmetry kept.", "The remaining notes are on the crystal's structure and ground state.", "Only some starts reach its moments, and DFT often gives such a metal moments that the real one lacks, so this one's may not be real."]}, "run_times": {"this_property": ["r²SCAN relaxation in a fixed cell, 5 runs (8 atoms, 1,024 k-points, spin-polarised, 1 step): 7 to 11 s each on 16 vCPUs (AMD EPYC), summing to 45 s."]}}